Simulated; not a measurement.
{"formula": "Cu3SbS3", "space_group": "P2_12_12_1", "property": "electric field gradients and quadrupole couplings", "method": {"name": "r²SCAN", "program": "dft", "known_error": "In our tests on 74 crystals, 83 quadrupole couplings of various elements lay typically 10% from the measured ones, and within 25% four times in five, though small ones can be far off."}, "notes": ["The gradients are for atoms at rest. Vzz is the tensor's principal value of largest size. A coupling is the size of eQVzz/h, for the isotope's tabulated quadrupole moment Q (Stone, IAEA, INDC(NDS)-0833, 2021). A site's number counts its element's sites in the structure's order.", "Spin–orbit coupling is left out, which can move the gradients at and beside Sb. In our tests it moved some heavy elements' by next to nothing, and Bi's in Bi₂Se₃ by over half.", "The remaining notes are on the crystal's structure and ground state.", "r²SCAN puts Cu's and Ag's filled d levels too high, so such a compound's gap is typically 0.6 to 1.1 eV too narrow, and can close."], "caution": "Some of these results are doubtful; see the notes after them.", "values": {"sites": {"Cu1": {"Vzz_1e21_V_per_m2": 6.88, "asymmetry": 0.21, "Vzz_axis": "at 90° to its shortest bond (to S)", "isotope": "63Cu", "quadrupole_coupling_size_MHz": 36.6, "highest_NQR_line_MHz": 18.4}, "Cu2": {"Vzz_1e21_V_per_m2": 9.2, "asymmetry": 0.05, "Vzz_axis": "at 85° to its shortest bond (to S)", "isotope": "63Cu", "quadrupole_coupling_size_MHz": 48.9, "highest_NQR_line_MHz": 24.5}, "Cu3": {"Vzz_1e21_V_per_m2": 7.62, "asymmetry": 0.11, "Vzz_axis": "at 87° to its shortest bond (to S)", "isotope": "63Cu", "quadrupole_coupling_size_MHz": 40.6, "highest_NQR_line_MHz": 20.3}, "Sb": {"Vzz_1e21_V_per_m2": -24.9, "asymmetry": 0.08, "isotope": "121Sb", "quadrupole_coupling_size_MHz": 327, "highest_NQR_line_MHz": 97.9}, "S1": {"Vzz_1e21_V_per_m2": 6.8, "asymmetry": 0.26, "isotope": "33S", "quadrupole_coupling_size_MHz": 11.4, "highest_NQR_line_MHz": 5.77}, "S2": {"Vzz_1e21_V_per_m2": 10.0, "asymmetry": 0.25, "isotope": "33S", "quadrupole_coupling_size_MHz": 16.8, "highest_NQR_line_MHz": 8.5}, "S3": {"Vzz_1e21_V_per_m2": 8.68, "asymmetry": 0.82, "isotope": "33S", "quadrupole_coupling_size_MHz": 14.6, "highest_NQR_line_MHz": 8.05}}}, "structure": {"cell": {"a": 6.503, "b": 8.031, "c": 10.268}, "sites": [["Cu", "4a", 0.0141, 0.0757, 0.0368], ["Cu", "4a", 0.0578, 0.6692, 0.0935], ["Cu", "4a", 0.1315, 0.8685, 0.4141], ["Sb", "4a", 0.1142, 0.7267, 0.7636], ["S", "4a", 0.1, 0.3164, 0.9263], ["S", "4a", 0.0988, 0.3379, 0.5553], ["S", "4a", 0.123, 0.0498, 0.2472]], "relaxed_in": "r²SCAN", "starting_structure": "a calculated one from the Materials Project"}, "ground_state": {"method": "r²SCAN", "program": "dft", "energy_above_hull_meV_per_atom": 39, "magnetic_order": "none"}, "notes_on_the_results": {"notes": ["By Löwdin's projections, Cu1's d orbitals hold 9.80 electrons, and dxy + dx²−y² − (dxz + dyz)/2 − dz² is −0.03, with z along the axis of Vzz; Cu2's d orbitals hold 9.80 electrons, and dxy + dx²−y² − (dxz + dyz)/2 − dz² is −0.03, with z along the axis of Vzz; Cu3's d orbitals hold 9.80 electrons, and dxy + dx²−y² − (dxz + dyz)/2 − dz² is −0.04, with z along the axis of Vzz. These counts move charge from anions to cations, so they compare only between sites with like neighbours, and to about 0.03 electron. A positive imbalance makes Vzz more positive, but uneven p orbitals, which aren't counted, often outweigh it.", "Where the asymmetry is near 1, Vzz's sign and axis say little."]}, "run_times": {"this_property": ["r²SCAN single point with electric field gradients (28 atoms, 72 k-points): 28 s on 16 vCPUs (AMD EPYC).", "r²SCAN single point (28 atoms, 72 k-points): 37 s on 16 vCPUs (AMD EPYC).", "Together these used 17 vCPU-minutes."]}}